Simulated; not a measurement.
{"formula": "Ba3Tb2P4S16", "space_group": "Pbcn", "property": "the band gap in the modified Becke–Johnson potential, a semilocal stand-in for a hybrid", "method": {"name": "the mBJ potential, starting from the crystal as relaxed in r²SCAN", "program": "VASP 6.6.1", "in_general": "Tran and Blaha's potential (2009) is made for gaps. It is self-consistent on the ground state's structure and magnetic order, without spin–orbit coupling. In our tests against measured gaps, it erred by 0.2 eV without bias for 29 common s–p semiconductors, where r²SCAN was 0.55 too low. mBJ averaged 0.7 too low for wide-gap insulators, 0.4 for empty d shells and 1.3 for copper(I). Open d shells can be far off. VASP gives the potential and its levels, and our own scripts find the band edges.", "caveats": ["Our PAW files hold the 4f electrons of Tb in the core, as those of a trivalent ion, so its 4f moments and levels are left out unless a method treats that shell by name."]}, "structure": {"cell": {"a": 19.291, "b": 10.359, "c": 12.725}, "sites": [["Ba", "4c", 0, 0.1171, 0.25], ["Ba", "8d", 0.2272, 0.2107, 0.6082], ["Tb", "8d", 0.0735, 0.372, 0.8875], ["P", "8d", 0.1028, 0.4956, 0.1399], ["P", "8d", 0.131, 0.0625, 0.9515], ["S", "8d", 0.017, 0.388, 0.0996], ["S", "8d", 0.0322, 0.1192, 0.9147], ["S", "8d", 0.0688, 0.3204, 0.6691], ["S", "8d", 0.1467, 0.0695, 0.1119], ["S", "8d", 0.1498, 0.1151, 0.3943], ["S", "8d", 0.152, 0.4342, 0.2691], ["S", "8d", 0.1677, 0.4945, 0.5147], ["S", "8d", 0.1918, 0.2076, 0.8865]], "relaxed_in": "r²SCAN", "starting_structure": "a measured one from the Crystallography Open Database"}, "values": {"band_gap_in_mBJ_in_eV": null, "excess_of_the_least_direct_gap_over_the_band_gap_in_mBJ_in_eV": null}, "notes_on_the_results": {"notes": ["Band gap in mBJ, by VASP, on the structure that r²SCAN gave: not settled, since VASP was stopped at our time limit for one cycle."]}, "run_times": {"this_calculation": ["VASP, mBJ ground state and band-edge search, unfinished (100 atoms, 4 k-points): 6.7 h on 60 vCPUs (AMD EPYC)."]}}